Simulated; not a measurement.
{"formula": "Ag3AuTe2", "space_group": "P-1", "property": "band gap", "method": {"name": "HSE06, without phonons or spin–orbit coupling, but for the values that name the coupling", "program": "dft", "known_error": "In our tests HSE06 closed several narrow gaps, of up to 0.3 eV, and an optical one of 0.75 eV. A zero can also be false where the real crystal has a lower symmetry."}, "notes": ["The calculation keeps the crystal's symmetry, so it could miss a gap that needs orbitals or charges to order, or atoms to pair.", "The remaining notes are on the crystal's structure and ground state.", "r²SCAN+rVV10 puts Cu's and Ag's filled d levels too high, so such a compound's gap is typically 0.6 to 1.1 eV too narrow, and can close."], "caution": "The crystal's structure or ground state is in some doubt; see the notes after the results.", "values": {"band_gap_eV": 0.0, "band_gap_with_spin_orbit_eV": 0.0}, "measured": ["Measured on Ag3AuTe2 (cubic petzite, I4132): band gap 0.58 eV (powder, 300 K, UV-Vis-NIR diffuse reflectance)."], "structure": {"cell": {"a": 5.625, "b": 6.84, "c": 7.379, "alpha": 100.41, "beta": 91.72, "gamma": 91.75}, "sites": [["Ag", "2i", 0.019, 0.1792, 0.4243], ["Ag", "2i", 0.2784, 0.541, 0.3458], ["Ag", "2i", 0.5043, 0.2707, -0.057], ["Au", "2i", 0.2245, 0.5093, 0.7375], ["Te", "2i", 0.0064, 0.8007, 0.1687], ["Te", "2i", 0.4937, 0.8263, 0.6935]], "relaxed_in": "r²SCAN+rVV10", "starting_structure": "a calculated one from the Alexandria database"}, "ground_state": {"method": "r²SCAN+rVV10", "program": "dft", "energy_above_hull_meV_per_atom": 14, "band_gap_eV": 0.0, "band_gap_with_spin_orbit_eV": 0.0, "magnetic_order": "none"}, "notes_on_the_results": {"notes": ["The valence and conduction bands overlap, by at least 0.46 eV.", "When HSE06 is made self-consistent with spin–orbit coupling, any gap is still under 0.05 eV.", "The remaining notes are on the crystal's structure and ground state.", "The crystal's relaxation moved far from the starting structure.", "Another structure of this formula, a measured one (COD 1509890) in space group I4_132, lies 12 meV per atom below the crystal."]}, "run_times": {"this_property": ["HSE06 single point with band energies (12 atoms, 54 k-points, bands at 13 k-points): 58 s on 16 vCPUs (AMD EPYC).", "HSE06 single point (12 atoms, 54 k-points): 41 s on 16 vCPUs (AMD EPYC).", "HSE06+SOC single point with band energies (12 atoms, 54 k-points, bands at 2 k-points): 9.7 min on 16 vCPUs (AMD EPYC).", "Together these used 3.0 vCPU-hours."]}}